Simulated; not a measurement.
{"step": "Si2Cl6* → SiCl2SiCl3* + Cl*", "covered_by": "Si*, 14 in the cell, or 13.4 a nm²", "face": "δ-Ni₂Si(100)", "about": "Part of a network of reactions for the thermal atomic layer deposition of Ni2Si on itself. The slab was cut from the crystal at rev-vdW-DF2's lattice (a = 5.016, b = 3.715, c = 7.040 Å), and is 6.9 Å thick, with its lowest 44% of atoms held and Ni outermost. In rev-vdW-DF2 it had the lowest surface energy, by only 1 to 3%, of 57 endings of 9 low-index faces that aren't polar, each in its smallest cell, at chemical potentials midway between those of the film's equilibria with its two neighbouring solids. In rev-vdW-DF2's tests of this slab with Cl, CO and an adatom, a finer k-mesh than the energies' moved an energy of adsorption by up to 0.007 eV (0.5%), a wider cell (where the site was the same) by 0.009 eV (0.7%), and more held layers by 0.07 eV (5.0%), where the percentages are of those energies' mean size. The film is taken to be this form of the crystal, though it may grow in another, or be amorphous.", "method": "Plane-wave PAW DFT in our DFT code. rev-vdW-DF2 made the structures and vibrations, from starts that learned potentials proposed, and r²SCAN+rVV10, optB88-vdW and RPBE are single points on those structures. optB88-vdW is close kin to rev-vdW-DF2, so their agreement shows little. RPBE has no dispersion, so it binds large fragments too weakly, to the slab and to each other. A star marks what is adsorbed. Energies are electronic, with no zero-point energy unless they say so. PET-MAD ran with D3 dispersion. The slab is Ni48Si24, with its lowest 32 atoms held, in a cell of 1.05 nm² by 30 Å, with a dipole correction. Its k-mesh is 2×2 shifted for structures and 3×3 for energies, which are extrapolated from a Gaussian smearing of 0.2 eV. Each energy had a search for lower electronic states. rev-vdW-DF2's also tested for a magnet, and the other methods have spin only where it found one. In a bond or a structure the slab's atoms are marked (s) and the layer's (l), and z is from the slab's highest atom under the layer alone. Atoms count as bonded within 1.22 times the sum of their covalent radii plus 0.1 Å, and hollows of different stacking aren't told apart. Wavenumbers are with the slab held still, so by the reduced mass the stretch of a bond to one of its atoms is too low, by up to about half where that atom is much the lighter. The layer is held still too, so the stretch of a heavy atom's bond to one of its light atoms can be several times too low. The layer serves as the surface. Its atoms stay near their places in the lowest arrangement found in which all touch the slab, and none of the slab's moves by over about 1.8 Å. Each energy is taken against that layer alone. Whatever the equation names is added to the whole layer. Whether such a layer would form, or last at a process's temperature, isn't tested here. Each reactant and product is at its lowest found, in a cell of its own with the whole layer. But Si2Cl6* was sought by landing the free molecule, so a lower form may lie behind a barrier. A path may pass through such a form, and the values still count from the given one.", "the_layer_alone_in_rev-vdW-DF2": {"copies_by_their_bonds": {"Si to 2 Ni": 4, "Si to 3 Ni and 2 Si": 4, "Si to 2 Ni and 1 Si": 2, "Si to 3 Ni and 1 Si": 2, "Si to 1 Ni": 2}, "contacts_of_bonding_length_between_copies": {"Si–Si": 18}}, "search": "The learned potential PET-MAD began 18 scans and 40 guesses with the bonds half made, and refined the lowest. DFT tried 2 of its lowest paths, and a lower one may exist. Moves between sites are taken to be faster than the step.", "known_errors": ["Against 15 barriers of small molecules on Ru, Rh, Ir and NiAl, derived from measurements (three are those of functionals that match molecular beams, one of them RPBE), the mean absolute error was 0.41 eV (46% of the mean size) in rev-vdW-DF2, 0.50 (55%) in r²SCAN+rVV10, 0.35 (39%) in optB88-vdW and 0.16 (18%) in RPBE. On average rev-vdW-DF2 put the 7 from the gas 0.56 eV (77%) too low, the 5 splittings on the surface 0.29 eV (31%) too low and the 3 recombinations 0.28 eV (22%) too high. In rev-vdW-DF2, 29 differences between them of over 0.2 eV (0.87 on average) were 58% off, and 86% had the right sign. So rev-vdW-DF2 missed our pass mark (0.2 eV and 25%, with differences under 50% off and 85% right in sign). RPBE met it. Trends between faces are barely tested. No measured case had a halogen, a precursor or a large ligand, or was on Mo or a silicide.", "That check is of clean faces. Among spectators only two values were checked, water's binding among O on Ru and CO's barrier to burning among O on Rh (with 0.44 of a layer, against the measured 0.5), and the mean absolute error was 0.18 eV (20% of the mean size) in rev-vdW-DF2, 0.33 (37%) in r²SCAN+rVV10, 0.18 (21%) in optB88-vdW and 0.27 (30%) in RPBE. These are too few for a pass.", "A lower arrangement may exist. A fragment that is no step's reactant has seldom had such a start.", "Of 161 random states and tops on covered faces, a search twice as long from another seed found one lower by over 0.1 eV for 29 (18%), by 1.12 eV at most, and only a higher one for 25. It found one for 1 of the 2 that had none.", "In 14 random cases with no spin in the narrower cells, VASP's r²SCAN+rVV10 gave the saddles' heights over their two ends within 0.008 eV of this program's on average (1.0% of their mean size), and 0.04 eV at worst."], "outcome": "The top is a saddle that was converged on DFT's forces, with a negative curvature along its mode. DFT relaxations from its two sides gave the structures before and after it. Those could stop at 0.05 eV/Å, so either may be a shelf and no true minimum. The saddle's mode hardly changes the reacting Si–Cl distance, so it's mainly another motion, such as a turn, a slide or an approach to the slab.", "top_above_the_reactants_eV": {"covered": {"rev-vdW-DF2": 0.43, "r²SCAN+rVV10": 0.52, "optB88-vdW": 0.47, "RPBE": 0.85, "range": "0.42 eV, 74% of their mean size (0.09 eV without RPBE)"}, "clean": {"rev-vdW-DF2": 0.27, "r²SCAN+rVV10": 0.32, "optB88-vdW": 0.31, "RPBE": 0.45}}, "top_above_the_free_molecule_eV": {"covered": {"rev-vdW-DF2": -0.17, "r²SCAN+rVV10": -0.09, "optB88-vdW": -0.29, "RPBE": 1.28, "range": "1.57 eV, 343% of their mean size (0.20 eV without RPBE)", "signs": "differ, but only by RPBE's"}, "clean": {"rev-vdW-DF2": -0.83, "r²SCAN+rVV10": -1.02, "optB88-vdW": -0.88, "RPBE": 0.71}}, "rise_of_the_top_from_the_clean_face_eV": {"rev-vdW-DF2": 0.67, "r²SCAN+rVV10": 0.93, "optB88-vdW": 0.59, "RPBE": 0.57, "range": "0.36 eV, 52% of their mean size (0.34 eV without RPBE)", "signs": "agree"}, "rates": {"about": "By transition-state theory, at kT/h over the highest in free energy of the top and the two sides, with no tunnelling, diffusion or count of equivalent paths. Where two fragments meet, a constant is per site, and is to be multiplied by both coverages. The adsorbate's atoms vibrate harmonically on a rigid slab, with imaginary modes and those under 50 cm⁻¹ raised to that, which understates the entropy of what is loosely bound. They leave out the layer's own vibrations and the entropy of its arrangements. The products apart have no energy here, so no rise to them is counted.", "°C": [200, 300, 400], "forward": {"rev-vdW-DF2_zero_point_change_to_the_top_eV": -0.02, "rev-vdW-DF2_prefactor_over_the_top_at_300_°C_per_s": "9.0e+11", "log10_rate_constant_per_s": {"rev-vdW-DF2": [7.6, 8.4, 8.9], "r²SCAN+rVV10": [6.7, 7.6, 8.3], "optB88-vdW": [7.2, 8.0, 8.6], "RPBE": [3.1, 4.7, 5.8], "range": [4.5, 3.7, 3.1], "range_without_RPBE": [0.9, 0.8, 0.6]}}, "from_the_gas": {"about": "Of an ideal gas that is trapped at every collision, and then either leaves or takes this step, on 15 sites a nm².", "collisions_per_site_and_s_at_10_Pa": [4900.0, 4500.0, 4100.0], "log10_chance_per_collision": {"rev-vdW-DF2": [-3.7, -3.8, -3.9], "r²SCAN+rVV10": [-4.5, -4.5, -4.4], "optB88-vdW": [-2.4, -2.7, -2.9], "RPBE": [-19.1, -16.6, -14.7], "range": [16.7, 13.9, 11.8], "range_without_RPBE": [2.1, 1.8, 1.5]}}}, "in_rev-vdW-DF2": {"apart": {"Si2Cl6*": "no bond to the slab", "Cl*": "Cl to 1 Si"}, "along_the_path": {"before": {"eV_against_the_top_on_the_structures_mesh": -0.43, "parting_Si5–Cl8_Å": 2.06, "bonded": "no bond to the slab"}, "top": {"eV_against_the_top_on_the_structures_mesh": 0.0, "parting_Si5–Cl8_Å": 2.19, "bonded": "Si to 1 Si"}, "after": {"eV_against_the_top_on_the_structures_mesh": -0.96, "parting_Si5–Cl8_Å": 3.36, "bonded": "Si to 1 Si; Cl to 1 Si"}}, "at_the_top": {"bonds_to_the_slab_Å": {"Si5–Si(l)": [2.74]}, "own_bonds_Å": {"Cl1–Si2": 2.09, "Si2–Cl3": 2.06, "Si2–Cl4": 2.05, "Si2–Si5": 2.41, "Si5–Cl6": 2.08, "Si5–Cl7": 2.13, "Si5–Cl8": 2.19}, "bader_charge_e": -0.38, "bader_charges_e": {"Cl1": -0.75, "Si2": 2.01, "Cl3": -0.72, "Cl4": -0.7, "Si5": 1.92, "Cl6": -0.73, "Cl7": -0.7, "Cl8": -0.71}, "work_function_eV": {"the_layer_alone": 4.92, "with_it": 5.65}, "wavenumbers_cm-1": "29i 22 28 37 46 60 65 79 101 119 124 139 165 174 185 200 234 276 382 413 488 516 528 556", "structure_Å": "Cl1 0.00 0.00 3.73; Si2 0.71 1.48 5.03; Cl3 -0.90 2.73 5.39; Cl4 1.18 0.51 6.77; Si5 2.63 2.69 4.23; Cl6 4.13 1.28 4.59; Cl7 2.45 3.85 6.00; Cl8 3.76 4.28 3.25; Si(l) 2.10 2.12 1.61"}}, "notes": ["Si2Cl6* is bound differently on the clean face (Cl to 1 Ni (×2)), so the two faces' values are of unlike states.", "Si2Cl6* is taken as it lands from the gas, with no full bond from its Si to the slab. A form with one may be much lower, and may be the one in which it lands on another face.", "On the clean face, the saddle's mode hardly changes the reacting Cl–Si distance, so it's mainly another motion, such as a turn, a slide or an approach to the slab.", "In RPBE the reactant lies above the free molecule at this structure, so barriers and rates from that state mean little there."], "notes_on_the_results": {"doubts": ["Cl* moves an atom of the slab or the layer by 0.79 Å, so it doesn't simply lie on the face as that was cut."]}, "run_times": ["a search for a fragment's layers with the learned potential PET-MAD (97 atoms): 3,870 s on 16 vCPUs (AMD EPYC).", "anneals by molecular dynamics, and relaxations with a learned potential, and not DFT (86 atoms): 100 s on one shared H100.", "relaxations with a learned potential, and not DFT (86 atoms): 1 s on one shared H100.", "rev-vdW-DF2 relaxation of a slab in our DFT code, 5 runs (86 atoms): 56 to 94 s each on 16 vCPUs (AMD EPYC).", "rev-vdW-DF2 single point on a slab in our DFT code, with a search for lower electronic states, 4 runs (86 to 94 atoms): 22 to 306 s each on 16 vCPUs (AMD EPYC).", "a search for a fragment's poses with the learned potential PET-MAD (94 atoms): 846 s on 16 vCPUs (Intel Xeon).", "a search for a step's saddles with the learned potential PET-MAD (94 atoms): 1,768 s on 16 vCPUs (AMD EPYC).", "rev-vdW-DF2 search for a saddle and its ends in our DFT code, with the learned potential PET-MAD choosing the steps (94 atoms): 713 s on 16 vCPUs (AMD EPYC).", "r²SCAN+rVV10 single point on a slab in our DFT code, with a search for lower electronic states, 2 runs (86 to 94 atoms): 150 to 167 s each on 16 vCPUs (AMD EPYC).", "optB88-vdW single point on a slab in our DFT code, with a search for lower electronic states, 2 runs (86 to 94 atoms): 48 to 207 s each on 16 vCPUs (AMD EPYC, Intel Xeon).", "RPBE single point on a slab in our DFT code, with a search for lower electronic states, 2 runs (86 to 94 atoms): 58 to 194 s each on 16 vCPUs (Intel Xeon).", "rev-vdW-DF2 force constants of an adsorbate by finite differences in our DFT code, 2 runs (94 atoms): 337 to 542 s each on 16 vCPUs (AMD EPYC)."]}